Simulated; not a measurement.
{"formula": "Na3In2(PO4)3", "space_group": "C2/c", "property": "surface energy and band edges", "of": {"face": "(1 0 0)", "terminations": ["O, with O at 0.43 Å and Na3P at 1.01 Å beneath it as cut", "O, with 2 O at 0.36 Å beneath it as cut"]}, "method": {"name": "r²SCAN on a slab, with HSE06 for the band edges that are marked so", "program": "dft", "known_error": "In our tests on ten faces, ionisation energies were on average 0.4 eV off in HSE06 and 0.8 in r²SCAN, and up to 1.1 and 1.7 too low (MgO), and seven faces' affinities 0.3 and 0.4 eV off on average, and up to 0.9 and 1.2; the surface energy is untested."}, "notes": ["The band edges are the crystal's own, and leave out the face's states in the gap, which either side may hold.", "The cut breaks 16.6 Na–O (2.37 to 3.02 Å) and 4.7 In–O (2.09 to 2.14 Å) bonds per nm², for the two new faces together.", "The slab's two sides differ, so its energy and stress are their means, and any pair of numbers is in the order of the terminations.", "The slab is bare and stoichiometric. A learned potential (PET-OMat) chose its cut and starting positions, from which r²SCAN relaxed it, with its middle held. A reconstruction may have been missed.", "The remaining notes are on the crystal's structure and ground state.", "The gap in r²SCAN is typically 20 to 30% too narrow, by our tests."], "caution": "The crystal's structure or ground state is in some doubt; see the notes after the results.", "structure": {"cell": {"a": 12.454, "b": 12.787, "c": 6.605, "beta": 114.15}, "sites": [["Na", "4a", 0, 0, 0], ["Na", "4e", 0, 0.2241, 0.25], ["Na", "4e", 0, 0.5171, 0.25], ["In", "8f", 0.2276, 0.3439, 0.1561], ["P", "4e", 0, 0.7738, 0.25], ["P", "8f", 0.2388, 0.3982, 0.634], ["O", "8f", 0.051, 0.2971, 0.9561], ["O", "8f", 0.0889, 0.1518, 0.7162], ["O", "8f", 0.1365, 0.0764, 0.3316], ["O", "8f", 0.1648, 0.4983, 0.6224], ["O", "8f", 0.1708, 0.3368, 0.4171], ["O", "8f", 0.2377, 0.3291, 0.8288]], "relaxed_in": "r²SCAN", "starting_structure": "a calculated one from the Materials Project", "slab": {"atoms": 120, "thickness_A": 17.0, "surface_cell": {"a": 6.61, "b": 12.79, "gamma": 90.0}}}, "values": {"mean_surface_energy_J_per_m2": 0.77, "ionisation_energy_eV": [7.56, 8.05], "electron_affinity_eV": [3.33, 3.82], "ionisation_energy_hse06_eV": [8.41, 8.85], "electron_affinity_hse06_eV": [3.05, 3.48], "filled_surface_states_above_valence_top_eV": 0.87, "empty_surface_states_below_conduction_bottom_eV": 0.65, "mean_tensile_surface_stress_averaged_over_directions_N_per_m": 1.2, "outer_atoms_move_out_from_slab_middle_A": [{"O": -0.01}, {"O": -0.31}]}, "ground_state": {"method": "r²SCAN", "program": "dft", "energy_above_hull_meV_per_atom": 0, "magnetic_order": "none"}, "notes_on_the_results": {"notes": ["The remaining notes are on the crystal's structure and ground state.", "Learned potentials relaxed some other structures of this formula and put them higher, and DFT didn't calculate them, so one may still be lower."]}, "run_times": {"this_property": ["The learned potential PET-OMat, first guess at the structure, which DFT may not use (40 atoms): 13 s on 4 vCPUs (AMD EPYC).", "The learned potential PET-OMat, screening and relaxations of candidate slabs, 4 runs: from 3.4 min (at most 128 atoms, 1 face) to 16 min (at most 128 atoms, 12 faces) on 16 vCPUs (AMD EPYC), summing to 37 min.", "r²SCAN relaxation in a fixed cell, 5 runs (6 k-points, cell with vacuum): from 32 s (80 atoms, 6 steps) to 54 s (120 atoms, 6 steps) on 16 vCPUs, summing to 3.4 min.", "r²SCAN single point, 10 runs: from 6 s (40 atoms, 36 k-points) to 70 s (120 atoms, 8 k-points, cell with vacuum) on 16 vCPUs, summing to 6.3 min.", "r²SCAN single point (80 atoms, 2 k-points, cell with vacuum): 36 s on 4 vCPUs (Intel Xeon).", "r²SCAN single point with band energies, 2 runs (120 atoms, 8 k-points, cell with vacuum): 1.9 min (bands at 14 k-points) and 2.1 min (bands at 17 k-points) on 16 vCPUs (AMD EPYC).", "r²SCAN single point with band energies, 2 runs (40 atoms, bands at 1 k-point): 8 s (18 k-points) and 17 s (12 k-points) on 4 vCPUs.", "HSE06 single point with band energies (40 atoms, 12 k-points, bands at 1 k-point): 27 s on 16 vCPUs (Intel Xeon).", "HSE06 single point, 2 runs (80 atoms, cell with vacuum): 39 s (2 k-points) and 2.0 min (4 k-points) on 16 vCPUs.", "Together these used 14 vCPU-hours.", "These runs were for 3 cuts of its faces together."]}}